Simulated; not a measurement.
{"formula": "Li2Ti2RhIrGa2", "space_group": "P-4m2", "property": "plasma frequency and Fermi velocity", "method": {"name": "r²SCAN", "program": "The DFT code and BoltzTraP2 26.3.1", "known_error": "In our tests on 28 metals, its plasma frequencies missed the measured ones by 13% in the median and were mostly too high, most of all in the magnets Fe and FeSn, at 1.7 and 2.6 times the measured."}, "notes": ["BoltzTraP2 interpolated the bands from 432 irreducible k-points. The sums over the Fermi surface are at 300 K, without spin–orbit coupling. The plasma frequency is Drude's, unscreened. All electrons are taken to have one mean free path λ, which isn't calculated. Correlations that make electrons heavier are left out.", "These are the figures of the magnetic order that is given, and can change much with that order.", "The remaining notes are on the crystal's structure and ground state.", "r²SCAN can give a metal moments that are too large, or that the real one lacks, and can choose the wrong order."], "values": {"plasma_frequency_eV": 3.29, "rms_fermi_velocity_1e5_m_per_s": 3.02, "resistivity_times_mean_free_path_1e-16_ohm_m2": 14.7, "spin_polarisation_of_current_percent": -65}, "structure": {"cell": {"a": 4.287, "c": 6.07}, "sites": [["Li", "1a", 0, 0, 0], ["Li", "1c", 0.5, 0.5, 0.5], ["Ti", "2g", 0, 0.5, 0.2509], ["Rh", "1b", 0.5, 0.5, 0], ["Ir", "1d", 0, 0, 0.5], ["Ga", "2g", 0, 0.5, 0.7507]], "relaxed_in": "r²SCAN", "starting_structure": "a calculated one from the Open Quantum Materials Database"}, "ground_state": {"method": "r²SCAN", "program": "dft", "energy_above_hull_meV_per_atom": 0, "magnetic_order": "ferromagnetic"}, "notes_on_the_results": {"notes": ["The resistivity times λ is 14.6 × 10⁻¹⁶ Ω m² in the ab plane and 14.7 along c, with a harmonic mean of 14.7.", "The mean plasma frequency is 1.37 eV for the majority spin and 2.99 eV for the minority spin, which add in squares. In these sums the two spins have 0.21 and 0.42 states per eV and atom, with root-mean-square velocities of 2.16 and 3.38 × 10⁵ m/s. With one relaxation time, the current's spin polarisation is 65%, in favour of the minority spin."]}, "run_times": {"this_property": ["r²SCAN single point with band energies, 5 runs (8 atoms, 768 k-points, spin-polarised): from 18 s (bands at 75 k-points) to 42 s (bands at 320 k-points) on 16 vCPUs (Intel Xeon), summing to 2.3 min.", "BoltzTraP2, band interpolation and Boltzmann transport, 3 runs (8 atoms): from 5 s (8 bands, 75 irreducible k-points) to 6 s (9 bands, 432 irreducible k-points) on 4 vCPUs (Intel Xeon), summing to 16 s.", "Together these used 38 vCPU-minutes."]}}